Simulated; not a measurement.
{"material": "YAu on β-Ga₂O₃(001)", "family": "contacts to zinc oxide and gallium oxide", "design": {"semiconductor": "beta-Ga2O3", "face": "(001)", "contact": "YAu"}, "name": "YAu on β-Ga₂O₃(001)", "semiconductor": "beta-Ga2O3", "semiconductor_face": "(001)", "contact": "YAu", "contact_structure": "relaxed from COD 1510318", "contact_space_group": "Pm-3m", "spin": "none, so any magnetic order is left out", "terminating_element": null, "segregated_element": null, "method": "Periodic cells of alternating semiconductor and contact, each with two interfaces and its own orientation of the contact, which takes the strain. The learned potential PET-MAD chose each cell's endings and arrangement. The DFT code then relaxed all but the semiconductor's middle in r²SCAN (PAW, 480 eV). A barrier joins r²SCAN's Fermi level to the bulk's HSE06 band edges through the electrostatic potential in that middle. It and the interface energy are means of the cell's two interfaces. The interface energy is against the bulk semiconductor and the strained contact, whose strain energy is the learned potential's, at the chemical potentials given, which are in the middle of any range that is left free, and against the pure element for any added atoms. That with no reservoir has each cell at the potentials that favour it least, of those that the two crystals allow. A relaxation has settled once its forces are under 0.12 eV/Å and the next step promises under 0.03 eV, or once they are under 0.35 eV/Å and two steps have gained under 0.03 eV.", "check_against_measurements": {"summary": "This method failed its comparison with measurements on such contacts. Against published electron barriers of 28 contacts on ZnO and β-Ga₂O₃, it was 0.57 eV off (root mean square), and 0.28 eV too low on average. The difference between two contacts was 0.75 eV off, which is worse than the 0.25 eV of predicting none, as it makes barriers vary with the metal far more than measured ones do. Compounds and interface energies are unchecked. That comparison came before the search was made to favour stoichiometric faces, and a rerun of most of its cases was still worse than predicting none. The calculated gaps of ZnO and β-Ga₂O₃ are only 2.50 and 4.19 eV, against a measured 3.35 (as quoted in Allen's thesis, University of Canterbury, 2008) and 4.88 (as quoted by Mock et al., Physical Review B 96, 245205, 2017), so hole barriers are probably too low. So these values are this method's, and aren't known to be a real contact's.", "properties": {}}, "notes": ["every interface is clean and at 0 K; the search lets the outer 3 to 4 Å of each crystal mix, which for a reactive metal can take up most or all of the contact, as that may be only 11 Å thick", "the search is short and can miss the lowest arrangement, and the barriers have no image lowering or band bending", "the k-mesh is shifted to leave out the zone's centre, so states at a band's very edge aren't sampled; a negative barrier means that the Fermi level lies in the band, and its size is rough", "in choosing the cells, any more or less O than a stoichiometric face has was priced at whichever end of the semiconductor's range of chemical potentials favours it least"], "caution": "Some of these results are doubtful; see the notes after them.", "electron_barrier_eV": -0.11, "hole_barrier_eV": 4.29, "hse06_band_gap_eV": 4.19, "interface_energy_J_per_m2": -4.44, "interface_energy_with_no_reservoir_J_per_m2": -1.57, "values_are": "means over the cells", "cells_without_a_result": 0, "barrier_standard_error_eV": 0.27, "barrier_standard_error_is": "from the 0.27 eV by which such a contact's cells usually scatter", "chemical_potentials_against_the_elements_eV": {"Ga": -2.61, "O": -1.74, "Y": -0.94, "Au": -0.94}, "cells": [{"contact_face": "(110)", "contact_strains_percent": [6.9, -4.1], "area_angstrom2": 37.2, "formula": "Au9Ga29O49Y13", "electron_barrier_eV": -0.11, "hole_barrier_eV": 4.29, "interface_energy_J_per_m2": -4.44, "rough_electron_barriers_at_the_semiconductors_upper_and_lower_faces_from_the_field_in_its_middle_eV": [-0.21, 0.0], "k_mesh": [4, 4, 1], "largest_force_eV_per_angstrom": 0.098, "relaxation_settled": true, "thickest_mixed_layer_angstrom": 1.1, "contact_atoms": 22, "contact_atoms_over_3.6_angstrom_from_the_semiconductors": 10, "structure_from_the_learned_potential": {"lattice_angstrom": [[-6.077, 0.0, 0.0], [1.519, -6.128, 0.0], [2.302, -2.812, 36.136]], "species": ["Au", "Au", "Y", "Y", "Au", "O", "O", "Y", "Y", "Y", "O", "O", "Ga", "Ga", "O", "O", "Ga", "Ga", "O", "O", "O", "O", "Ga", "Ga", "O", "O", "Ga", "Ga", "O", "O", "O", "O", "Ga", "Ga", "O", "O", "Ga", "Ga", "O", "O", "O", "O", "Ga", "Ga", "O", "O", "Ga", "Ga", "O", "O", "O", "O", "Ga", "Ga", "O", "O", "Ga", "Ga", "O", "O", "O", "O", "Ga", "Ga", "O", "O", "Ga", "Ga", "O", "O", "O", "O", "Ga", "Ga", "O", "O", "Ga", "Ga", "O", "O", "O", "O", "Ga", "Y", "Y", "O", "O", "O", "Y", "Y", "Au", "Au", "Y", "Y", "Au", "Au", "Y", "Y", "Au", "Au"], "cartesian_positions_angstrom": [[-3.864, -2.022, -16.009], [-0.115, -5.188, -15.944], [-3.14, -5.141, -15.57], [-0.851, -2.088, -15.554], [-4.974, -3.564, -13.815], [-2.792, -5.542, -13.457], [-1.318, -1.842, -13.446], [-3.274, -1.249, -12.904], [-1.5, -4.034, -12.337], [-0.192, -0.153, -12.311], [-0.63, -5.946, -11.433], [-3.303, -5.949, -10.704], [-3.15, -2.734, -10.346], [0.03, -2.563, -10.307], [-1.55, -3.866, -10.036], [-4.657, -3.761, -9.815], [-1.614, -5.73, -9.592], [-4.473, -5.53, -9.216], [-3.057, -1.424, -8.911], [-0.024, -1.385, -8.784], [-0.042, -5.506, -8.206], [-2.977, -5.494, -8.055], [-1.525, -1.299, -7.451], [-4.564, -1.314, -7.404], [-1.514, -3.198, -7.182], [-4.558, -3.22, -7.125], [-0.016, -4.186, -6.819], [-3.018, -4.14, -6.752], [-0.009, -0.91, -6.27], [-3.031, -0.957, -6.292], [-3.033, -4.655, -5.022], [-0.007, -4.65, -5.056], [0.0, -1.377, -4.484], [-3.038, -1.377, -4.484], [-4.557, -2.371, -4.196], [-1.519, -2.371, -4.196], [-4.557, -4.28, -3.866], [-1.519, -4.28, -3.866], [0.0, -0.043, -3.178], [-3.038, -0.043, -3.178], [-3.038, -4.115, -2.462], [0.0, -4.115, -2.462], [-3.038, -6.005, -1.775], [0.0, -6.005, -1.775], [-4.557, -1.787, -1.445], [-1.519, -1.787, -1.445], [-3.038, -2.78, -1.156], [0.0, -2.78, -1.156], [-4.557, -5.652, -0.616], [-1.519, -5.652, -0.616], [-3.038, -3.248, 0.616], [0.0, -3.248, 0.616], [-4.557, -6.119, 1.156], [-1.519, -6.119, 1.156], [-4.557, -0.985, 1.445], [-1.519, -0.985, 1.445], [-4.557, -2.894, 1.775], [-1.519, -2.894, 1.775], [-4.557, -4.785, 2.462], [-1.519, -4.785, 2.462], [-3.038, -2.729, 3.178], [0.0, -2.729, 3.178], [-3.038, -4.619, 3.866], [0.0, -4.619, 3.866], [-4.557, -0.401, 4.196], [-1.519, -0.401, 4.196], [-3.038, -1.394, 4.484], [0.0, -1.394, 4.484], [-4.561, -4.304, 5.072], [-1.513, -4.287, 5.075], [-3.06, -1.754, 6.283], [0.02, -1.737, 6.298], [-1.488, -4.801, 6.8], [-4.568, -4.743, 6.822], [-3.031, -5.6, 7.401], [0.014, -5.696, 7.402], [-1.537, -1.547, 7.382], [-4.516, -1.417, 7.549], [-4.583, -3.352, 8.065], [-1.457, -3.458, 8.099], [0.05, -1.251, 8.866], [-2.984, -1.406, 8.878], [-0.012, -3.091, 9.281], [-3.053, -3.67, 9.804], [-1.599, -0.339, 10.196], [0.818, -4.315, 10.446], [-1.306, -2.574, 10.686], [-1.91, -5.275, 10.99], [-0.467, -3.638, 12.363], [-4.283, -0.188, 12.684], [-3.593, -3.157, 13.184], [-1.126, -0.424, 13.251], [-2.305, -1.905, 15.425], [-4.704, -4.814, 15.393], [-1.662, -4.95, 15.09], [-5.366, -1.739, 15.293], [-0.428, -3.332, 17.874], [-4.267, -0.297, 17.798], [-1.235, -0.271, 18.075], [-3.475, -3.368, 18.081]]}, "structure_relaxed_in_r2scan": {"lattice_angstrom": [[-6.077, 0.0, 0.0], [1.519, -6.128, 0.0], [2.581, -2.354, 36.255]], "species": ["Au", "Au", "Y", "Y", "Au", "O", "O", "Y", "Y", "Y", "O", "O", "Ga", "Ga", "O", "O", "Ga", "Ga", "O", "O", "O", "O", "Ga", "Ga", "O", "O", "Ga", "Ga", "O", "O", "O", "O", "Ga", "Ga", "O", "O", "Ga", "Ga", "O", "O", "O", "O", "Ga", "Ga", "O", "O", "Ga", "Ga", "O", "O", "O", "O", "Ga", "Ga", "O", "O", "Ga", "Ga", "O", "O", "O", "O", "Ga", "Ga", "O", "O", "Ga", "Ga", "O", "O", "O", "O", "Ga", "Ga", "O", "O", "Ga", "Ga", "O", "O", "O", "O", "Ga", "Y", "Y", "O", "O", "O", "Y", "Y", "Au", "Au", "Y", "Y", "Au", "Au", "Y", "Y", "Au", "Au"], "cartesian_positions_angstrom": [[-3.876, -2.104, -16.048], [-0.089, -5.15, -15.94], [-3.163, -5.187, -15.558], [-0.803, -2.08, -15.52], [-4.968, -3.6, -13.804], [-2.812, -5.588, -13.443], [-1.354, -1.9, -13.41], [-3.307, -1.29, -12.905], [-1.522, -4.051, -12.365], [-0.209, -0.184, -12.325], [-0.62, -5.93, -11.411], [-3.303, -5.947, -10.7], [-3.132, -2.731, -10.325], [0.028, -2.572, -10.31], [-1.548, -3.866, -10.008], [-4.647, -3.746, -9.758], [-1.612, -5.732, -9.634], [-4.462, -5.526, -9.223], [-3.052, -1.401, -8.871], [-0.016, -1.375, -8.757], [-0.022, -5.49, -8.171], [-2.984, -5.479, -8.03], [-1.521, -1.262, -7.451], [-4.559, -1.282, -7.409], [-1.512, -3.165, -7.13], [-4.555, -3.18, -7.062], [-0.01, -4.163, -6.825], [-3.018, -4.123, -6.756], [-0.006, -0.89, -6.245], [-3.028, -0.934, -6.266], [-3.032, -4.635, -5.008], [-0.006, -4.626, -5.042], [0.0, -1.377, -4.484], [-3.038, -1.377, -4.484], [-4.557, -2.371, -4.196], [-1.519, -2.371, -4.196], [-4.557, -4.28, -3.866], [-1.519, -4.28, -3.866], [0.0, -0.043, -3.178], [-3.038, -0.043, -3.178], [-3.038, -4.115, -2.462], [0.0, -4.115, -2.462], [-3.038, -6.005, -1.775], [0.0, -6.005, -1.775], [-4.557, -1.787, -1.445], [-1.519, -1.787, -1.445], [-3.038, -2.78, -1.156], [0.0, -2.78, -1.156], [-4.557, -5.652, -0.616], [-1.519, -5.652, -0.616], [-3.038, -3.248, 0.616], [0.0, -3.248, 0.616], [-4.557, -6.119, 1.156], [-1.519, -6.119, 1.156], [-4.557, -0.985, 1.445], [-1.519, -0.985, 1.445], [-4.557, -2.894, 1.775], [-1.519, -2.894, 1.775], [-4.557, -4.785, 2.462], [-1.519, -4.785, 2.462], [-3.038, -2.729, 3.178], [0.0, -2.729, 3.178], [-3.038, -4.619, 3.866], [0.0, -4.619, 3.866], [-4.557, -0.401, 4.196], [-1.519, -0.401, 4.196], [-3.038, -1.394, 4.484], [0.0, -1.394, 4.484], [-4.562, -4.309, 5.037], [-1.518, -4.304, 5.038], [-3.062, -1.826, 6.25], [0.001, -1.824, 6.258], [-1.512, -4.818, 6.785], [-4.578, -4.755, 6.808], [-3.052, -5.674, 7.268], [0.002, -5.733, 7.277], [-1.549, -1.582, 7.39], [-4.528, -1.471, 7.538], [-4.594, -3.397, 8.062], [-1.504, -3.516, 8.094], [-0.004, -1.306, 8.799], [-2.997, -1.409, 8.822], [-0.056, -3.147, 9.264], [-3.103, -3.695, 9.883], [-1.658, -0.387, 10.239], [0.762, -4.391, 10.412], [-1.299, -2.612, 10.66], [-1.978, -5.337, 10.96], [-0.438, -3.614, 12.356], [-4.323, -0.21, 12.69], [-3.607, -3.165, 13.139], [-1.144, -0.361, 13.291], [-2.245, -2.021, 15.374], [-4.77, -4.706, 15.511], [-1.714, -5.044, 15.02], [-5.248, -1.477, 15.544], [-0.184, -2.781, 18.057], [-3.856, 0.079, 17.818], [-0.768, 0.344, 18.338], [-3.256, -3.103, 18.096]]}}], "notes_on_the_results": {"notes": ["in cell 1 one or more of the contact's atoms have at least four O neighbours, as in their oxide, which the mixed layer's thickness can miss; the barrier is that of this reacted interface", "in cell 1 the two interfaces together hold much more O than the semiconductor's formula gives, as the search could add and remove atoms; a real contact with less O to draw on could have another barrier", "at electron barriers under 0.31 eV the Fermi level is inside r²SCAN's own conduction band, whose electrons may hold the barrier up", "a negative interface energy may mean that the two crystals gain by reacting, or may come from where a free chemical potential was put in its range. The barrier is that of the arrangements found, and another search could give a different one", "the search could add or remove atoms at the chemical potentials given, as if from a reservoir, and the interface energy includes what that gained; had the two crystals been their only source, with pure elements left over, the same cells would give −1.57 J/m², or less if those elements reacted in turn", "the valence edge is the highest level on the k-mesh, without spin–orbit coupling, so the gap and the hole barrier may be a little over this method's converged values"]}, "run_times": ["structure search with the learned potential PET-MAD, 2 runs (100 to 215 atoms): 303 to 555 s each on 16 vCPUs (AMD EPYC).", "r²SCAN relaxation (100 atoms): 262 s on 16 vCPUs (Intel Xeon).", "r²SCAN single point (100 atoms): 243 s on 16 vCPUs (Intel Xeon)."]}